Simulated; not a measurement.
{"formula": "SrAgAl4", "space_group": "Cmcm", "property": "optical response and colour of a metal", "method": {"name": "r²SCAN", "program": "dft", "known_error": "In our tests on 21 metals, its reflectance near 633 nm missed the measured one by 4 percentage points in the median, but by 19 to 28 in copper, TiN and AuAl₂, and in an earlier test by 38 in VN."}, "notes": ["The spectrum is that of independent particles, without local fields or spin–orbit coupling. The free electrons' damping isn't calculated, but taken as 0.1 eV. The transitions between bands are smeared by 0.1 eV, and their lifetimes, which would smooth peaks and dips, are left out.", "A reflectance is a flat surface's at normal incidence, and the colour is that of its mirror reflection in daylight. They and ε are means over polarisations. The film is free-standing and has that mean ε, and the sunlight is AM1.5G. The sphere is far smaller than the wavelength, and a value for a range is a mean over photon energy.", "The lowest plasmon is taken as the first energy at which ε₁ rises through zero with an ε₂ under 2, or under 5 if that zero is sharp. The strongest peak of energy loss can lie far higher. Over 8 eV ε₁ often grazes zero, so the plasmon can be many eV wide, and another zero could have counted. Its energy hasn't been tested against measurement."], "structure": {"cell": {"a": 4.356, "b": 16.109, "c": 7.015}, "sites": [["Sr", "4c", 0, 0.3795, 0.25], ["Ag", "4c", 0, 0.7281, 0.25], ["Al", "4a", 0, 0, 0], ["Al", "4c", 0, 0.5699, 0.25], ["Al", "8f", 0, 0.1759, 0.0592]], "relaxed_in": "r²SCAN", "starting_structure": "a calculated one from the Alexandria database"}, "values": {"unscreened_plasma_energy_of_free_electrons_eV": 4.45, "least_unscreened_plasma_energy_over_polarisations_eV": 3.52, "polarisation_of_plasmon_and_onset": "along a", "lowest_plasmon_eV": 13.19, "interband_onset_eV": null, "reflectance_percent": {"450 nm": 68, "550 nm": 68, "633 nm": 69, "650 nm": 69}, "permittivity_at_633_nm": {"ε1": -14, "ε2": 32}, "interband_ε2": {"0.5 eV": 85, "0.75 eV": 57, "1 eV": 40, "1.25 eV": 36, "1.5 eV": 35, "2 eV": 30, "3 eV": 13, "5 eV": 4.0}, "plasmonic_quality_−ε1/ε2_at_633_nm": 0.42, "colour_CIELAB": {"L*": 86, "a*": 1, "b*": 0, "C*": 1}, "sunlight_absorbed_by_an_opaque_piece_percent": 32, "daylight_through_a_10_nm_film_percent": 15, "width_of_hyperbolic_range_eV": 0.0, "absorption_of_a_small_sphere_in_water_um2_per_um3": {"400 to 700 nm": 11, "700 to 1350 nm": 3.7}, "mean_interband_ε2_from_800_to_2500_nm": 48}, "ground_state": {"method": "r²SCAN", "program": "dft", "energy_above_hull_meV_per_atom": 112, "magnetic_order": "none"}, "notes_on_the_results": {"notes": ["The free electrons' plasma energy is 4.45 eV (5.5 along a, 3.5 along b and 4.1 along c). The plasmon is given for light polarised along a, where the crystal conducts best. With the transitions between bands, the lowest plasmon lies at 13.19 eV, where that polarisation's ε₁ rises through zero and ε₂, with the free electrons' part, is 0.39.", "For light polarised along a, the ε₂ of the transitions between bands is already over 1 at 0.3 eV, the lowest energy that is looked at, so no onset is given. A clear window, in which it stays under 1 just above the plasmon, is looked for only where the plasmon lies under 5 eV.", "At 633 nm, depending on the polarisation, it reflects 66% along a, 69% along b and 72% along c, a contrast of 6 points.", "The absorption of a small sphere of it in water has no strong, clear peak between 0.5 and 5 eV, but rises to 106 μm² per μm³ by 5 eV. The sphere's plasmon needs ε₁ near −3.5 and a small ε₂.", "From 1.20 eV to 1.69 eV, ε₁ is negative for one polarisation and positive for another, and that is the widest of several such stretches. But to count as hyperbolic it has to be larger in size than ε₂ in both, and no such range is 0.05 eV wide. Within that stretch it comes nearest at 1.52 eV, where ε is −12 + 30i along a, 5.1 + 40i along b and 4.4 + 38i along c."]}, "run_times": {"this_property": ["r²SCAN single point with independent-particle optics (12 atoms, 240 k-points, 60-point k-mesh for the optics, 123 bands, k·p interpolation between the k-points): 1.8 min on 4 vCPUs (Intel Xeon)."]}}